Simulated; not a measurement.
{"formula": "Li8Ti4O11", "space_group": "P1", "property": "Bader charges", "method": {"name": "r²SCAN+U (U = 1.4 eV on Ti), with Bader's analysis of the density", "program": "our DFT code", "known_error": "In our tests on over 100 crystals, our DFT code's and VASP's mean charges of an element differed by 0.01 e in the median, and by about 0.3 e at most, in perchlorates, where our DFT code's match a calculation with all the electrons."}, "notes": ["Sites are numbered by element in the order of the structure's list, and are given only where an element's atoms differ by 0.05 e or more.", "A Bader charge is not an oxidation state: in a salt it's usually smaller, and in an alloy it also counts how the atoms share the space.", "Our own script averages the atoms' charges, and gives any maximum of the density on a bond between two like atoms of a non-metal or metalloid to those atoms.", "The remaining notes are on the crystal's structure and ground state.", "In our tests on oxides, the gap in r²SCAN with a U missed measured ones by 0.5 eV on average, and was about as often too wide as too narrow."], "structure": {"cell": {"a": 5.033, "b": 5.1, "c": 8.791, "alpha": 73.61, "beta": 83.7, "gamma": 80.71}, "sites": [["Li", "1a", 0, 0, 0], ["Li", "1a", -0.0026, 0.708, 0.3176], ["Li", "1a", 0.2532, 0.4555, 0.0789], ["Li", "1a", 0.4833, 0.8753, 0.1468], ["Li", "1a", 0.4949, 0.535, 0.4857], ["Li", "1a", 0.5362, 0.1949, 0.8145], ["Li", "1a", 0.748, 0.9582, 0.564], ["Li", "1a", 0.9791, 0.3992, 0.6269], ["Ti", "1a", 0.2413, 0.8067, 0.7349], ["Ti", "1a", 0.2478, 0.1165, 0.4016], ["Ti", "1a", 0.7447, 0.6226, 0.8979], ["Ti", "1a", 0.7496, 0.2902, 0.2302], ["O", "1a", 0.1112, 0.0856, 0.2018], ["O", "1a", 0.1346, 0.7698, 0.5241], ["O", "1a", 0.3441, 0.162, 0.5959], ["O", "1a", 0.3739, 0.8397, 0.9234], ["O", "1a", 0.3916, 0.4676, 0.2761], ["O", "1a", 0.5942, 0.5799, 0.7079], ["O", "1a", 0.608, 0.9469, 0.3466], ["O", "1a", 0.6561, 0.2632, 0.0225], ["O", "1a", 0.8634, 0.6404, 0.0981], ["O", "1a", 0.8798, 0.9748, 0.7813], ["O", "1a", 0.8845, 0.3301, 0.4222]], "relaxed_in": "r²SCAN+U (U = 1.4 eV on Ti)", "starting_structure": "a calculated one from the Open Quantum Materials Database"}, "values": {"mean_charges_e": {"Li": 0.9, "Ti": 2.08, "O": -1.41}, "charges_of_unlike_sites_e": {"Ti1": 1.87, "Ti2": 2.32, "Ti3": 1.79, "Ti4": 2.34, "O1": -1.43, "O2": -1.42, "O3": -1.37, "O4": -1.42, "O5": -1.4, "O6": -1.45, "O7": -1.38, "O8": -1.41, "O9": -1.41, "O10": -1.42, "O11": -1.41}, "mean_basin_volumes_Å3": {"Li": 3.0, "Ti": 9.0, "O": 13.9}}, "ground_state": {"method": "r²SCAN+U", "program": "our DFT code", "energy_above_hull_meV_per_atom": 40, "magnetic_order": "none"}, "run_times": {"this_property": ["Our DFT code, r²SCAN+U single point with Bader charges (23 atoms, 192 k-points): 57 s on 16 vCPUs (Intel Xeon)."]}}